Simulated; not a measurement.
{"formula": "Cs3(B12H12)Br", "space_group": "R-3m", "property": "relaxed structure and formation energy", "method": {"name": "r²SCAN", "program": "dft", "known_error": "On compounds other than oxides and halides in our tests, it missed measured formation enthalpies by 0.06 eV per atom and volumes by 1.6% on average. Its competing phases and elements may have used one too. Put on one zero, their energies agreed within 0.13 meV per atom in nine of ten, but about one magnetic run in fifty ended in another state."}, "notes": ["A learned potential took the relaxation's first steps, and DFT finished it. No distortion of lower symmetry was looked for, except any that an order of spins or orbitals brings, so the crystal may be unstable against one.", "The hull is built from a list of measured and predicted phases of these elements, in the same method. Most of those were relaxed by a learned potential and then loosely by DFT, which in a few left the potential's cell as it was.", "The formation energy leaves out zero-point energy, which matters with so much hydrogen.", "A label such as B1 counts that element's sites, in the structure's order.", "Our list of phases has no other structure of this formula, so none was compared.", "The gap in r²SCAN is typically 20 to 30% too narrow, by our tests."], "structure": {"cell": {"a": 10.498, "c": 11.839}, "sites": [["Cs", "9d", 0.5, 0, 0.5], ["B", "18h", 0.0564, 0.9436, 0.3866], ["B", "18h", 0.0912, 0.9088, 0.5269], ["H", "18h", 0.0966, 0.9034, 0.3067], ["H", "18h", 0.1559, 0.8441, 0.5469], ["Br", "3a", 0, 0, 0]], "relaxed_in": "r²SCAN", "before_relaxation": {"source": "a calculated one from the Materials Project", "space_group": "R-3m", "cell": {"a": 10.633, "c": 12.014}, "sites": [["Cs", "9d", 0.5, 0, 0.5], ["B", "18h", 0.0558, 0.9442, 0.3879], ["B", "18h", 0.0903, 0.9097, 0.5265], ["H", "18h", 0.0958, 0.9042, 0.3087], ["H", "18h", 0.1546, 0.8454, 0.5462], ["Br", "3a", 0, 0, 0]]}}, "values": {"formation_energy_eV_per_atom": -0.548, "energy_above_hull_meV_per_atom": 0, "cohesive_energy_eV_per_atom": 4.32, "band_gap_eV": 5.4, "gap_is_direct": false, "least_direct_gap_eV": 5.41, "density_g_per_cm3": 2.74, "volume_Å3_per_atom": 13.45, "magnetic_order": "none", "dimensions_of_bonding": 3, "is_polar": false, "nearest_neighbours_Å": {"B–H": 1.2, "Cs–H": 3.11, "H–Br": 3.52}, "neighbours": {"Cs": "10 H (4 at 3.11, 4 at 3.18 and 2 at 3.40 Å) and 2 Br at 3.62 Å (Br–Cs–Br 180°)", "B1": "1 H at 1.20 Å and 5 B (4 at 1.77 and 1 at 1.78 Å)", "B2": "1 H at 1.20 Å and 5 B (2 at 1.77 and 3 at 1.78 Å)", "H1": "1 B at 1.20 Å and 2 Cs at 3.11 Å", "H2": "1 B at 1.20 Å and 3 Cs (2 at 3.18 and 1 at 3.40 Å)", "Br": "6 H at 3.52 Å and 6 Cs at 3.62 Å"}, "shortest_distances_of_other_pairs_Å": {"Cs–B": 3.73}, "lowest_mixture_of_other_formulas": [{"formula": "Cs2B12H12", "space_group": "Fm-3", "share_of_atoms": 0.929, "formation_energy_eV_per_atom": -0.427, "structure_is_from": "the Materials Project"}, {"formula": "CsBr", "space_group": "Pm-3m", "share_of_atoms": 0.071, "formation_energy_eV_per_atom": -2.027, "structure_is_from": "the Materials Project"}], "energy_above_that_mixture_meV_per_atom": -7}, "notes_on_the_results": {"notes": ["The formation energy is relative to bcc Cs, α-rhombohedral B, H₂ molecules and solid Br₂.", "The relaxed crystal is itself among the listed phases, one from the Materials Project, and the Materials Project or the COD lists a sample in its space group.", "No moments survive from a start with parallel spins.", "The band gap is indirect, from the zone-boundary point k = (0.5, 0, 0.5) to Γ. The least direct gap lies at Γ. Here k is in the reciprocal axes of the conventional cell."]}, "run_times": {"relaxation_and_ground_state": ["r²SCAN single point (28 atoms, 32 k-points, spin-polarised): 13 s on 4 vCPUs (AMD EPYC).", "r²SCAN single point (28 atoms, 5×5×5 k-mesh): 11 s on 16 vCPUs (AMD EPYC).", "r²SCAN relaxation (28 atoms, 32 k-points, 5 steps): 8 s on 16 vCPUs (AMD EPYC).", "r²SCAN single point with band energies, 2 runs (28 atoms, 32 k-points): 6 s (bands at 27 k-points) and 7 s (bands at 43 k-points) on 16 vCPUs (AMD EPYC).", "Together these used 9.4 vCPU-minutes."]}}